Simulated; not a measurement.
{"formula": "Zr2Mo", "space_group": "Fd-3m", "property": "relaxed structure and formation energy", "method": {"name": "r²SCAN", "program": "dft", "known_error": "On alloys and other crystals with few anions or none in our tests, it missed measured formation enthalpies by 0.05 eV per atom and volumes by 1.5% on average. Its competing phases and elements may have used any of our builds. Put on one zero, their energies agreed within 0.13 meV per atom in nine of ten, but about one magnetic run in fifty ended in another state."}, "notes": ["A learned potential took the relaxation's first steps, and DFT finished it. No distortion of lower symmetry was looked for, except any that an order of spins or orbitals brings, so the crystal may be unstable against one.", "The hull is built from a list of measured and predicted phases of these elements, in the same method. Most of those were relaxed by a learned potential and then loosely by DFT, which in a few left the potential's cell as it was.", "In our tests the cohesive energies of 22 transition metals missed by 0.4 eV per atom on average, and a compound carries its elements' errors in proportion.", "The states at the Fermi level are averaged over about 0.1 eV.", "A label such as Zr1 counts that element's sites, in the structure's order.", "The formation energy is relative to ω-Zr (lower in r²SCAN than its usual form) and bcc Mo.", "Our list of phases has no other structure of this formula, so none was compared."], "structure": {"origin_choice": 2, "cell": {"a": 12.543}, "sites": [["Zr", "16c", 0, 0, 0], ["Zr", "48f", 0.4351, 0.125, 0.125], ["Mo", "32e", 0.2105, 0.2105, 0.2105]], "relaxed_in": "r²SCAN", "before_relaxation": {"source": "a calculated one from the Alexandria database", "space_group": "Fd-3m", "origin_choice": 2, "cell": {"a": 12.576}, "sites": [["Zr", "16c", 0, 0, 0], ["Zr", "48f", 0.4358, 0.125, 0.125], ["Mo", "32e", 0.2108, 0.2108, 0.2108]]}}, "values": {"formation_energy_eV_per_atom": 0.022, "energy_above_hull_meV_per_atom": 87, "cohesive_energy_eV_per_atom": 5.65, "band_gap_eV": 0.0, "states_at_fermi_level_per_eV_per_atom": 0.89, "unenhanced_sommerfeld_coefficient_mJ_per_K2_per_mol_of_atoms": 2.11, "density_g_per_cm3": 7.5, "volume_Å3_per_atom": 20.55, "magnetic_order": "none", "dimensions_of_bonding": 3, "is_polar": false, "nearest_neighbours_Å": {"Zr–Mo": 2.73}, "neighbours": {"Zr1": "6 Mo at 2.73 Å and 6 Zr at 3.21 Å [icosahedron]", "Zr2": "4 Mo (2 at 2.94 and 2 at 3.20 Å) and 10 Zr (2 at 3.21, 4 at 3.31 and 4 at 3.37 Å)", "Mo": "9 Zr (3 at 2.73, 3 at 2.94 and 3 at 3.20 Å) and 3 Mo at 3.03 Å [icosahedron]"}, "lowest_mixture_of_other_formulas": [{"formula": "ZrMo2", "space_group": "Fd-3m", "share_of_atoms": 0.5, "formation_energy_eV_per_atom": -0.13, "structure_is_from": "the Materials Project"}, {"formula": "Zr", "share_of_atoms": 0.5}], "energy_above_that_mixture_meV_per_atom": 87}, "notes_on_the_results": {"notes": ["No lower state came from starting with parallel or opposed spins."]}, "run_times": {"relaxation_and_ground_state": ["The learned potential PET-MAD, first guess at the structure, which DFT may not use (24 atoms): 15 s on 4 vCPUs (Intel Xeon).", "r²SCAN single point, 10 runs (24 atoms): from 20 s (4×4×4 k-mesh, light settings) to 62 s (4×4×4 k-mesh, spin-polarised, light settings) on 4 vCPUs (Intel Xeon), summing to 7.0 min.", "r²SCAN single point, 8 runs: from 11 s (24 atoms, 6×6×6 k-mesh) to 52 s (24 atoms, 4×4×4 k-mesh, spin-polarised, light settings) on 16 vCPUs (Intel Xeon), summing to 4.6 min.", "r²SCAN relaxation (24 atoms, 5×5×5 k-mesh, 5 steps): 24 s on 16 vCPUs (Intel Xeon).", "r²SCAN single point with band energies (24 atoms, 5×5×5 k-mesh, bands at 32 k-points): 17 s on 16 vCPUs (Intel Xeon).", "Together these used 1.9 vCPU-hours."]}}